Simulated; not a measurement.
{"step": "N(CH3)3* → CH3N(CH2)CH3* + H*", "face": "Pt(111)", "about": "Part of a network of reactions for the thermal atomic layer deposition of Pt on itself. The slab was cut from the crystal at rev-vdW-DF2's lattice (a = 3.954 Å), and is 6.8 Å thick, with its lowest 50% of atoms held. In rev-vdW-DF2's tests of this slab with Cl, CO and an adatom, a finer k-mesh than the energies' moved an energy of adsorption by up to 0.02 eV (1.5%), a wider cell (where the site was the same) by 0.03 eV (1.7%), and more held layers by 0.04 eV (2.7%), where the percentages are of those energies' mean size.", "method": "Plane-wave PAW DFT in our DFT code. rev-vdW-DF2 made the structures and vibrations, from starts that learned potentials proposed, and r²SCAN+rVV10, optB88-vdW and RPBE are single points on those structures. optB88-vdW is close kin to rev-vdW-DF2, so their agreement shows little, and RPBE has no dispersion, so it binds large fragments too weakly. A star marks what is adsorbed. Each fragment is alone in its cell on a clean face, where a film that grows is crowded and rough. Energies are electronic, with no zero-point energy unless they say so. The slab is Pt76, with its lowest 38 atoms held, in a cell of 1.29 nm² by 25 Å, with a dipole correction. Its k-mesh is 2×2 shifted for structures and 3×3 shifted for energies, which are extrapolated from a Gaussian smearing of 0.2 eV. Each energy had a search for lower electronic states. rev-vdW-DF2's also tested for a magnet, and the other methods have spin only where it found one. Wavenumbers are with the slab held still, so by the reduced mass the stretch of a bond to one of its atoms is too low, by up to about half where that atom is much the lighter. Reactants and products are each at their lowest found, and apart, from runs that aren't among those timed here. Free molecules and solids were relaxed in rev-vdW-DF2 too, in cells and meshes of their own, and each method has one cutoff for them and the slab. Atoms count as bonded within 1.22 times the sum of their covalent radii plus 0.1 Å, and hollows of different stacking aren't told apart.", "search": "The learned potential PET-MAD began 18 scans and 40 guesses with the bonds half made, and refined the lowest, which it also tried at 24 other places. Another learned potential climbed from 32 copies of the lowest tops. DFT tried 3 of the lowest paths, and a lower one may exist. Moves between sites and conformers are taken to be faster than the step. One calculator jumped between all these structures, which is the likely cause of any warning on its trajectory's energy.", "known_errors": ["Against 15 barriers of small molecules on Ru, Rh, Ir and NiAl, derived from measurements (three are those of functionals that match molecular beams, one of them RPBE), the mean absolute error was 0.41 eV (46% of the mean size) in rev-vdW-DF2, 0.50 (55%) in r²SCAN+rVV10, 0.35 (39%) in optB88-vdW and 0.16 (18%) in RPBE. On average rev-vdW-DF2 put the 7 from the gas 0.56 eV (77%) too low, the 5 splittings on the surface 0.29 eV (31%) too low and the 3 recombinations 0.28 eV (22%) too high. In rev-vdW-DF2, 29 differences between them of over 0.2 eV (0.87 on average) were 58% off, and 86% had the right sign. So rev-vdW-DF2 missed our pass mark (0.2 eV and 25%, with differences under 50% off and 85% right in sign). RPBE met it. Trends between faces are barely tested. No measured case had a halogen, a precursor or a large ligand, or was on Mo or a silicide.", "A random 162 steps were searched again on PET-MAD alone, about three times as hard and from another seed. In rev-vdW-DF2 its top was over 0.1 eV lower (about 14% of a typical barrier) in 24, and that much higher in 11. Only 10 of the lower ones were converged saddles that lead to the products, and those were at most 0.5 eV lower.", "As a test of the program alone, VASP made r²SCAN+rVV10 single points on the same structures for 1099 steps of smaller fragments without spin. Its barriers differed from our DFT code's by a mean 0.004 eV (0.6% of their mean size), and by at most 0.03."], "outcome": "The top is a saddle that was converged on DFT's forces, with a negative curvature along its mode. DFT relaxations from its two sides gave the structures before and after it. Those could stop at 0.05 eV/Å, so either may be a shelf and no true minimum.", "top_above_the_reactants_eV": {"rev-vdW-DF2": 0.74, "r²SCAN+rVV10": 0.88, "optB88-vdW": 0.78, "RPBE": 0.5, "range": "0.38 eV, 52% of their mean size (0.14 eV without RPBE)"}, "top_above_the_free_molecule_eV": {"rev-vdW-DF2": -0.67, "r²SCAN+rVV10": -0.83, "optB88-vdW": -0.7, "RPBE": 0.34, "range": "1.17 eV, 184% of their mean size (0.16 eV without RPBE)", "signs": "differ, but only by RPBE's"}, "reaction_energy_eV": {"rev-vdW-DF2": -0.17, "r²SCAN+rVV10": -0.31, "optB88-vdW": -0.05, "RPBE": 0.0, "range": "0.31 eV, 234% of their mean size (0.26 eV without RPBE)", "signs": "too near zero to tell"}, "rates": {"about": "By transition-state theory, at kT/h over the highest in free energy of the top and the two sides, with no tunnelling, diffusion or count of equivalent paths. Where two fragments meet, a constant is per site, and is to be multiplied by both coverages. The adsorbate's atoms vibrate harmonically on a rigid slab, with imaginary modes and those under 50 cm⁻¹ raised to that, which understates the entropy of what is loosely bound.", "°C": [200, 300, 400], "forward": {"rev-vdW-DF2_zero_point_change_to_the_top_eV": -0.2, "rev-vdW-DF2_prefactor_over_the_top_at_300_°C_per_s": "2.7e+14", "log10_rate_constant_per_s": {"rev-vdW-DF2": [8.5, 9.7, 10.5], "r²SCAN+rVV10": [7.1, 8.5, 9.5], "optB88-vdW": [8.1, 9.3, 10.2], "RPBE": [11.1, 11.8, 12.3], "range": [4.0, 3.3, 2.8], "range_without_RPBE": [1.4, 1.2, 1.0]}}, "backward": {"rev-vdW-DF2_zero_point_change_to_the_top_eV": -0.05, "rev-vdW-DF2_prefactor_over_the_top_at_300_°C_per_s": "1.2e+15", "log10_rate_constant_per_s": {"rev-vdW-DF2": [5.7, 7.5, 8.7], "r²SCAN+rVV10": [2.8, 5.1, 6.7], "optB88-vdW": [6.6, 8.2, 9.3], "RPBE": [10.1, 11.1, 11.8], "range": [7.3, 6.0, 5.1], "range_without_RPBE": [3.8, 3.1, 2.6]}}, "from_the_gas": {"about": "Of an ideal gas that is trapped at every collision, and then either leaves or takes this step, on 15 sites a nm².", "collisions_per_site_and_s_at_10_Pa": [11000.0, 9500.0, 8800.0], "log10_chance_per_collision": {"rev-vdW-DF2": [0.0, 0.0, 0.0], "r²SCAN+rVV10": [0.0, 0.0, 0.0], "optB88-vdW": [0.0, 0.0, 0.0], "RPBE": [-5.3, -4.6, -4.1], "range": [5.3, 4.6, 4.1], "range_without_RPBE": [0.0, 0.0, 0.0]}}}, "in_rev-vdW-DF2": {"apart": {"N(CH3)3*": "N to 1 Pt", "CH3N(CH2)CH3*": "C to 1 Pt; N to 1 Pt", "H*": "H to 3 Pt"}, "along_the_path": {"before": {"eV_against_the_top_on_the_structures_mesh": -0.43, "parting_C10–H11_Å": 1.16, "bonded": "no bond to the slab"}, "top": {"eV_against_the_top_on_the_structures_mesh": 0.0, "parting_C10–H11_Å": 1.79, "bonded": "H to 1 Pt"}, "after": {"eV_against_the_top_on_the_structures_mesh": -0.62, "parting_C10–H11_Å": 2.64, "bonded": "C to 1 Pt; H to 3 Pt"}}, "at_the_top": {"bonds_to_the_slab_Å": {"H11–Pt(s)": [1.61]}, "own_bonds_Å": {"C1–N5": 1.46, "N5–C6": 1.45, "N5–C10": 1.32}, "bader_charge_e": 0.57, "bader_charges_e": {"C1": 0.32, "N5": -1.12, "C6": 0.32, "C10": 0.54}, "work_function_eV": {"clean": 5.95, "with_it": 4.37}, "d_band_centre_of_the_bonded_atoms_when_clean_eV": -2.18, "largest_move_of_a_slab_atom_Å": 0.1, "wavenumbers_cm-1": "631i 34 40 49 92 116 140 188 216 330 412 470 487 746 836 913 1006 1045 1067 1109 1122 1288 1356 1371 1388 1401 1421 1422 1452 1541 1902 2632 2779 2998 3005 3061 3065 3069 3173", "structure_Å": "C1 0.00 0.00 3.57; H2 1.07 0.06 3.81; H3 -0.17 0.50 2.59; H4 -0.60 0.50 4.34; N5 -0.41 -1.39 3.45; C6 -1.83 -1.62 3.30; H7 -2.06 -2.69 3.34; H8 -2.16 -1.23 2.30; H9 -2.38 -1.08 4.08; C10 0.46 -2.30 3.03; H11 1.02 -1.74 1.42; H12 0.12 -3.32 2.87; H13 1.52 -2.12 3.22; Pt(s) 0.37 -2.36 0.09"}}, "notes": ["No barrier was sought between the gas and its adsorbed state."], "run_times": ["a search for a fragment's poses with the learned potential PET-MAD (89 atoms): 454 s on 16 vCPUs (AMD EPYC).", "a search for a step's saddles with the learned potential PET-MAD (89 atoms): 540 s on 16 vCPUs (Intel Xeon).", "rev-vdW-DF2 search for a saddle and its ends in our DFT code, with the learned potential PET-MAD choosing the steps (89 atoms): 1,878 s on 16 vCPUs (AMD EPYC).", "rev-vdW-DF2 relaxation of a slab in our DFT code (76 atoms): 85 s on 16 vCPUs (Intel Xeon).", "rev-vdW-DF2 single point on a slab in our DFT code, with a search for lower electronic states, 3 runs (76 to 89 atoms): 26 to 931 s each on 16 vCPUs (AMD EPYC, Intel Xeon).", "r²SCAN+rVV10 single point on a slab in our DFT code, with a search for lower electronic states, 2 runs (76 to 89 atoms): 201 to 346 s each on 16 vCPUs (AMD EPYC, Intel Xeon).", "optB88-vdW single point on a slab in our DFT code, with a search for lower electronic states, 2 runs (76 to 89 atoms): 106 to 129 s each on 16 vCPUs (AMD EPYC).", "RPBE single point on a slab in our DFT code, with a search for lower electronic states, 2 runs (76 to 89 atoms): 75 to 88 s each on 16 vCPUs (AMD EPYC, Intel Xeon).", "searches for saddles and their ends with a learned potential, and not DFT (89 atoms): 26 s on one shared H100.", "rev-vdW-DF2 force constants of an adsorbate by finite differences in our DFT code, 3 runs (89 atoms): 789 to 2,967 s each on 16 vCPUs (AMD EPYC, Intel Xeon)."]}